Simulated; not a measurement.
{"formula": "Ti2Pd3Pt3", "space_group": "P6_3/mmc", "property": "Bader charges", "method": {"name": "r²SCAN, with Bader's analysis of the density", "program": "our DFT code", "known_error": "In our tests on over 100 crystals, our DFT code's and VASP's mean charges of an element differed by 0.01 e in the median, and by about 0.3 e at most, in perchlorates, where our DFT code's match a calculation with all the electrons."}, "notes": ["A Bader charge is not an oxidation state: in a salt it's usually smaller, and in an alloy it also counts how the atoms share the space.", "Our own script averages the atoms' charges, and gives any maximum of the density on a bond between two like atoms of a non-metal or metalloid to those atoms.", "Electrons between the atoms, as in an electride, count as an atom's unless the density has a maximum there.", "The values leave out spin–orbit coupling."], "values": {"mean_charges_e": {"Ti": 1.66, "Pd": -0.39, "Pt": -0.72}, "mean_basin_volumes_Å3": {"Ti": 9.2, "Pd": 15.7, "Pt": 17.9}}, "structure": {"cell": {"a": 5.524, "c": 9.019}, "sites": [["Ti", "2a", 0, 0, 0], ["Ti", "2c", "1/3", "2/3", 0.25], ["Pd", "6g", 0.5, 0, 0], ["Pt", "6h", 0.8331, 0.6662, 0.25]], "relaxed_in": "r²SCAN", "starting_structure": "a calculated one, made by putting other elements into a structure from the Materials Project or the Crystallography Open Database and relaxing it with the learned potential PET-OMat"}, "ground_state": {"method": "r²SCAN", "program": "our DFT code", "energy_above_hull_meV_per_atom": 0, "magnetic_order": "none"}, "run_times": {"this_property": ["Our DFT code, r²SCAN single point with Bader charges (16 atoms, 486 k-points): 47 s on 4 vCPUs (AMD EPYC)."]}}